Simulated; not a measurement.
{"formula": "Ba2Cu2IrO6", "space_group": "R-3m", "property": "magnetic moments under pressure", "method": {"name": "r²SCAN, from cells of slightly less and more volume with the shape and atoms relaxed, at 0 K", "program": "dft", "known_error": "In our tests of r²SCAN on three strongly magnetic metals, the net moment's fall with pressure was within 12% of the measured one in two of them, but three times too small in YFe₂, and in 29 crystals whose d ln m/d ln V was 1 or more, another meta-GGA found no magnetic order in half, and typically differed by a factor of two in the rest."}, "notes": ["The values leave out spin–orbit coupling.", "The remaining notes are on the crystal's structure and ground state.", "r²SCAN binds monovalent Cu in oxides too weakly against divalent Cu and the metal, by about 0.1 eV for each Cu atom in our test against measurement. So it makes Cu₂O unstable against CuO and Cu, though the real one is stable.", "Without a U, r²SCAN can turn an insulating oxide or halide with moments into a metal.", "The magnetic orders were compared without spin–orbit coupling, which is strong on Ir, and can change which is lowest.", "r²SCAN can give a metal moments that are too large, or that the real one lacks, and can choose the wrong order."], "caution": "Some of these results are doubtful; see the notes after them.", "structure": {"cell": {"a": 5.878, "c": 15.642}, "sites": [["Ba", "6c", 0, 0, 0.2236], ["Cu", "6c", 0, 0, 0.4146], ["Ir", "3a", 0, 0, 0], ["O", "18h", 0.1507, 0.8493, 0.0788]], "relaxed_in": "r²SCAN", "starting_structure": "a calculated one from the Alexandria database"}, "values": {"log_moment_slope_with_log_volume": 0.7, "hydrostatic_bulk_modulus_GPa": 110}, "ground_state": {"method": "r²SCAN", "program": "dft", "energy_above_hull_meV_per_atom": 68, "magnetic_order": "antiferromagnetic"}, "notes_on_the_results": {"notes": ["With 2% less and more volume (steps of 0.02 in ln V), and the shape and atoms relaxed, in the same magnetic order, the pressure changes by +2.32 and −2.08 GPa, which is a bulk modulus of 110 GPa. Each 1% of volume changes a by 0.23% and c by 0.54%.", "The integral of the spin density's size, which is 0.20 μB per atom, changes by −1.46% when squeezed and by +1.34% when stretched, so d ln m/d ln V is 0.70.", "Its elastic constants didn't settle whether the structure is mechanically stable, and these results are for it with its symmetry kept.", "The remaining notes are on the crystal's structure and ground state.", "A non-collinear magnetic order, of which none was calculated, is likely to be lower.", "In its magnetic order, a distortion shifts atoms by up to 0.01 Å, which is averaged out in the structure that is given."]}, "run_times": {"this_property": ["r²SCAN relaxation in a fixed cell, 9 runs (22 atoms, 288 k-points, spin-polarised): from 42 s (2 steps) to 77 s (5 steps) on 16 vCPUs (AMD EPYC), summing to 9.2 min."]}}